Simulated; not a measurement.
{"property": "hyperfine couplings of a paramagnetic defect, as ESR and ENDOR would see them", "host": "rutile SnO₂", "formula": "SnO2", "defect": "Re on a site of Sn", "symbol": "Re_Sn", "charge": 0, "spin_S": "3/2", "method": "Every coupling is calculated by DFT, and not measured, in the plane-wave PAW program VASP 6.6.1 (a patched build), with the tensors as in Szász, Hornos, Marsman and Gali (Phys. Rev. B 88, 075202). Each is under its method's name: the screened hybrid HSE06; DD-PBE0, an unscreened hybrid with a share of 1/ε∞ = 0.243 of exact exchange (with ε∞ from r²SCAN in our DFT code); the meta-GGA r²SCAN; or the GGA PBEsol. With less exact exchange a trapped carrier tends to spread further. The cell has 120 sites, on r²SCAN's lattice from our DFT code, with one mean-value k-point, a cutoff of 400 eV and the PAW files O, Re_pv and Sn_d_GW. The starting structure and the spin came from an earlier search over sites, shapes and spins, in r²SCAN and HSE06 in our DFT code. HSE06 relaxed it at that spin, aiming at forces under 0.05 eV/Å. Each method was then made self-consistent at that one structure and spin, from HSE06's orbitals. To show the one k-point's error, which is probably smaller in the hybrids, PBEsol was also run on a 2×2×2 Monkhorst–Pack mesh. The contact term includes VASP's perturbative term for the core's polarisation at O and Re, which VASP finds with a GGA's potential in every method. It leaves out the frozen core's polarisation at Sn. No quadrupole coupling is given for Re, as the field gradient there depends too much on the PAW file or on spin–orbit coupling. No zero-field splitting is given, since this method can't give one for spins on heavier atoms or on separate anions. The calculation is scalar-relativistic, with no spin–orbit coupling, and so has no g shift and no orbital term. It has no vibrations either. Nuclear spins, moments and abundances are from EasySpin's table, after Stone (IAEA INDC(NDS)-0658 and 0650).", "lab_check": "For transition-metal guests' own nuclei, the method missed its check against 28 measured couplings: HSE06's median error in a coupling's size was 39%, with 8 within 30%. DD-PBE0's was 39%, r²SCAN's 51% and PBEsol's 48%. Even the 16 d³ and d⁵ ions of V to Fe, which have little orbital moment, were all too small in size in HSE06, by 30 to 57%. The 5 d⁷ and d⁸ ions of Co, Ni and Cu, whose orbital term is left out, were all too large, by 15 to 216%. For nuclei other than transition-metal guests' own, the method passed its check against 73 measured couplings of 45 centres: HSE06's median error in a coupling's size was 7%, with 65 within 30%. DD-PBE0's was 7%, r²SCAN's 10% and PBEsol's 19%. HSE06's median error in 16 measured quadrupole couplings' sizes was 8%, and 58 of 71 centres had the point group of their source's model. Signs weren't checked, and many of the measured values were read from abstracts or from others' tables. Another 8 measured centres have no finished calculation.", "known_error": "In tests in HSE06 on a few centres, the largest coupling of the atom with the most spin changed by up to 7% in a cell twice as large (5 centres, in SiC, AlN, Si₃N₄ and HfO₂), by up to 3% with a higher cutoff and finer grids (9 centres), and by under 1% when relaxed further (10). In the first two of those tests, weaker couplings changed by up to 11% and 6%. All of those were at the Γ point. For five more centres in smaller cells of InGaZnO₄, In₂O₃ and ZnO, three of them at a mean-value point, the higher cutoff and finer grids changed none by over 4%. In narrower gaps the spin reaches further, and the errors are larger: for Se⁺ in Si, in PBEsol, 512 sites on a mesh changed the nearest Si's coupling by about 20%, and a weaker one by over a factor of two. Each PAW file was tested on a few small radicals or free ions, against all-electron X2C in PySCF in the same functional, with the coupling's operator by our own code. Each isotope below has VASP's error in a for the worst test with s-like spin, and for the worst with pure p or d spin, whose a comes from polarisation alone, where there was such a test. Those errors are percentages of the all-electron HSE06 value, and a positive one lies on the side away from zero. With p or d spin, much of r²SCAN's and PBEsol's difference from HSE06 in a is this error in the core's treatment, so b and the atoms' spins compare the functionals more fairly. The field gradients weren't tested in that way. Quadrupole couplings of B, Zn, Ga, Ge and In may be somewhat off. Searching 47 defects again, with three times the random moves, found a state that was over 0.1 eV lower at 5 of their 154 stable charges (3%), all in oxides.", "definitions": "Couplings are for H = S·A·I, with the state's whole spin S, and include the sign of the isotope's magnetic moment. The isotropic part a is the contact term. The axial part b is half of the dipolar principal value of largest size, so an axial tensor has a + 2b along its axis and a − b across it. At g = 2, 28.0 MHz splits a line by 1 mT. Vzz is the electric field gradient's principal value of largest size, and η is |Vxx − Vyy|/|Vzz|. In the methods other than HSE06, b and Vzz are from the principal values whose axes lie nearest to HSE06's. An atom's spin is the net spin, in electrons, of all the space that is nearer to it than to any other atom, so a vacancy's is shared among its neighbours. The parts by angular momentum are those within its PAW sphere, which misses much of a diffuse orbital and can take in some of a neighbour's. Places are in Å from the defect's middle. They and the axes are in the Cartesian frame of the primitive cell below. A small v is a vacancy.", "notes": ["In PBEsol a level is partly filled, or a filled one lies above an empty one, so there the state isn't a gapped ground state at this spin.", "Spin lies in the d shell of Re. Except in high-spin d⁵ and octahedral d³, the missing orbital term can change its couplings by up to a factor of three, or even their sign.", "No a is given for Re. ", "Re's b may be too large, through its PAW file."], "structure_in_HSE06": {"in_words": "One Re lies on a 6-fold site of Sn, with 6 O at 2.04 Å.", "atoms_as_element_x_y_z_spin": ["Re 0.00 0.00 0.00 2.33", "O -0.91 0.91 -1.58 0.09", "O 0.91 -0.91 -1.58 0.09", "O 0.91 -0.91 1.58 0.09", "O -0.91 0.91 1.58 0.09", "O -1.44 -1.44 0.00 0.09", "O 1.44 1.44 0.00 0.09"]}, "spin_on_all_atoms_by_element": {"HSE06": {"O": 0.61, "Re": 2.33, "Sn": 0.07}, "DD-PBE0": {"O": 0.61, "Re": 2.32, "Sn": 0.07}, "r²SCAN": {"O": 0.66, "Re": 2.27, "Sn": 0.08}, "PBEsol": {"O": 0.8, "Re": 2.05, "Sn": 0.15}, "PBEsol on the mesh": {"O": 0.83, "Re": 1.98, "Sn": 0.19}}, "isotopes": {"¹⁸⁷Re": {"I": "5/2", "γ/2π_MHz/T": 9.817, "Q_barn": 2.07, "natural_abundance_percent": 62.6, "tests_on_radicals": {"with pure d spin": {"all_electron_a_in_HSE06_MHz": -1908, "VASP's_error_percent": {"HSE06": -3, "r²SCAN": 2, "PBEsol": 18}}}}, "¹¹⁹Sn": {"I": "1/2", "γ/2π_MHz/T": -15.966, "natural_abundance_percent": 8.59, "tests_on_radicals": {"with s-like spin": {"all_electron_a_in_HSE06_MHz": -4108, "VASP's_error_percent": {"HSE06": -2, "r²SCAN": -3, "PBEsol": 4}}, "with pure p spin": {"all_electron_a_in_HSE06_MHz": -1134, "VASP's_error_percent": {"HSE06": -9, "r²SCAN": -22, "PBEsol": 8}}, "VASP's_error_in_b_in_HSE06_percent": 0}}, "¹⁷O": {"I": "5/2", "γ/2π_MHz/T": -5.774, "Q_barn": -0.0256, "natural_abundance_percent": 0.038, "tests_on_radicals": {"with s-like spin": {"all_electron_a_in_HSE06_MHz": -275, "VASP's_error_percent": {"HSE06": 3, "r²SCAN": 15, "PBEsol": 6}}, "with pure p spin": {"all_electron_a_in_HSE06_MHz": -58.8, "VASP's_error_percent": {"HSE06": 5, "r²SCAN": 69, "PBEsol": 19}}, "VASP's_error_in_b_in_HSE06_percent": 2}}}, "about_the_shells": "No symmetry was imposed on the runs. The approximate point group has those of the crystal's operations that keep the nearby atoms within 0.07 Å (0.2 Å in a flexible network, if its bonds match), and the main spins and their couplings within 15%, in HSE06 or on a mesh if one was run. Spins and tensors are averaged over it, since the supercell and its k-point often have less symmetry than the defect. Where they split like nuclei by more than that, the group found is too low. A shell is the nuclei of one element that lie about as far from the defect's middle and whose principal values match within about 5% of the largest, by symmetry or by chance. Its values are their mean, and its place, neighbours and axis are those of one of them. Only the defect's own atoms, those with the most spin and the most strongly coupled are given, and none that lies nearly as close to the defect's image in the next cell. The values are for one frozen structure, whose spin can be gathered on fewer atoms than ESR finds. A real centre that hops or tunnels between like distortions shows their average, and one on another of the host's sites may differ.", "approximate_point_group": "D2h", "shells": [{"nucleus": "¹⁸⁷Re", "count": 1, "role": "the defect's own and the one with the most spin in HSE06", "place_Å": "0.00 0.00 0.00", "neighbours": "6 O at 2.04 Å", "spin_on_each_atom": {"HSE06": 2.329, "DD-PBE0": 2.324, "r²SCAN": 2.265, "PBEsol": 2.047, "PBEsol on the mesh": 1.982}, "spin_in_its_sphere_in_HSE06": {"s": 0.028, "p": 0.02, "d": 2.38}, "axial_b_MHz": {"HSE06": -11.2, "DD-PBE0": -11.2, "r²SCAN": -8.94, "PBEsol on the mesh": 4.0}, "axis_of_b_in_HSE06": "0.00 0.00 1.00"}, {"nucleus": "¹¹⁹Sn", "count": 2, "place_Å": "0.00 0.00 3.20", "from_the_nearest_atom_with_the_most_spin_Å": 3.2, "neighbours": "6 O at 2.06 to 2.07 Å", "spin_on_each_atom": {"HSE06": 0.014, "DD-PBE0": 0.014, "r²SCAN": 0.016, "PBEsol": 0.02, "PBEsol on the mesh": 0.021}, "spin_in_its_sphere_in_HSE06": {"s": 0.016, "p": 0.006, "d": 0.001, "f": 0.001}, "isotropic_a_MHz": {"HSE06": -254, "DD-PBE0": -255, "r²SCAN": -313, "PBEsol": -374, "PBEsol on the mesh": -388}, "axial_b_MHz": {"HSE06": -4.05, "DD-PBE0": -4.07, "r²SCAN": -3.83, "PBEsol": -4.47, "PBEsol on the mesh": -4.34}, "principal_values_in_HSE06_MHz": [-262, -250, -249], "axis_of_b_in_HSE06": "0.00 0.00 1.00"}, {"nucleus": "¹¹⁹Sn", "count": 4, "place_Å": "2.37 2.37 -1.60", "from_the_nearest_atom_with_the_most_spin_Å": 3.72, "neighbours": "6 O at 2.06 to 2.07 Å", "spin_on_each_atom": {"HSE06": 0.005, "DD-PBE0": 0.005, "r²SCAN": 0.005, "PBEsol": 0.008, "PBEsol on the mesh": 0.009}, "spin_in_its_sphere_in_HSE06": {"s": 0.004, "p": 0.002, "d": 0.001}, "isotropic_a_MHz": {"HSE06": -54.7, "DD-PBE0": -55.0, "r²SCAN": -74.9, "PBEsol": -127, "PBEsol on the mesh": -142}, "axial_b_MHz": {"HSE06": -2.06, "DD-PBE0": -2.08, "r²SCAN": -2.04, "PBEsol": -2.11, "PBEsol on the mesh": -2.1}, "principal_values_in_HSE06_MHz": [-58.9, -52.9, -52.4], "axis_of_b_in_HSE06": "-0.57 -0.57 0.59"}, {"nucleus": "¹¹⁹Sn", "count": 4, "place_Å": "2.37 -2.37 1.60", "from_the_nearest_atom_with_the_most_spin_Å": 3.71, "neighbours": "6 O at 2.06 to 2.07 Å", "spin_on_each_atom": {"HSE06": 0.004, "DD-PBE0": 0.004, "r²SCAN": 0.004, "PBEsol": 0.006, "PBEsol on the mesh": 0.007}, "spin_in_its_sphere_in_HSE06": {"s": 0.003, "p": 0.002, "d": 0.001}, "isotropic_a_MHz": {"HSE06": -49.6, "DD-PBE0": -50.0, "r²SCAN": -61.6, "PBEsol": -96.8, "PBEsol on the mesh": -121}, "axial_b_MHz": {"HSE06": -1.49, "DD-PBE0": -1.5, "r²SCAN": -1.47, "PBEsol": -1.53, "PBEsol on the mesh": -1.53}, "principal_values_in_HSE06_MHz": [-52.6, -48.4, -47.9], "axis_of_b_in_HSE06": "-0.69 0.69 -0.21"}, {"nucleus": "¹⁷O", "count": 4, "place_Å": "0.91 -0.91 1.58", "from_the_nearest_atom_with_the_most_spin_Å": 2.04, "neighbours": "1 Re at 2.04 Å and 2 Sn at 2.07 Å", "spin_on_each_atom": {"HSE06": 0.092, "DD-PBE0": 0.093, "r²SCAN": 0.099, "PBEsol": 0.107, "PBEsol on the mesh": 0.106}, "spin_in_its_sphere_in_HSE06": {"p": 0.031}, "isotropic_a_MHz": {"HSE06": 0.09, "DD-PBE0": 0.07, "r²SCAN": -3.91, "PBEsol": -0.61, "PBEsol on the mesh": -1.28}, "core's_part_of_a_in_HSE06_MHz": 2.01, "axial_b_MHz": {"HSE06": -2.92, "DD-PBE0": -2.92, "r²SCAN": -2.86, "PBEsol": -3.03, "PBEsol on the mesh": -2.97}, "principal_values_in_HSE06_MHz": [-5.75, 4.65, 1.38], "axis_of_b_in_HSE06": "0.71 0.71 0.00", "quadrupole_coupling_eQVzz/h_MHz": {"HSE06": 6.3, "DD-PBE0": 6.27, "r²SCAN": 6.05, "PBEsol": 5.79, "PBEsol on the mesh": 5.68}, "η_in_HSE06": 0.15}, {"nucleus": "¹⁷O", "count": 2, "place_Å": "1.44 1.44 0.00", "from_the_nearest_atom_with_the_most_spin_Å": 2.04, "neighbours": "1 Re at 2.04 Å and 2 Sn at 2.07 Å", "spin_on_each_atom": {"HSE06": 0.086, "DD-PBE0": 0.086, "r²SCAN": 0.091, "PBEsol": 0.088, "PBEsol on the mesh": 0.08}, "spin_in_its_sphere_in_HSE06": {"s": -0.001, "p": 0.028}, "isotropic_a_MHz": {"HSE06": 1.48, "DD-PBE0": 1.43, "r²SCAN": -2.58, "PBEsol": 0.76, "PBEsol on the mesh": 0.17}, "core's_part_of_a_in_HSE06_MHz": 1.84, "axial_b_MHz": {"HSE06": -2.44, "DD-PBE0": -2.44, "r²SCAN": -2.44, "PBEsol": -2.15, "PBEsol on the mesh": -1.72}, "principal_values_in_HSE06_MHz": [5.3, -3.4, 2.53], "axis_of_b_in_HSE06": "0.71 -0.71 0.00", "quadrupole_coupling_eQVzz/h_MHz": {"HSE06": 6.47, "DD-PBE0": 6.45, "r²SCAN": 6.22, "PBEsol": 5.84, "PBEsol on the mesh": 5.58}, "η_in_HSE06": 0.07}, {"nucleus": "¹⁷O", "count": 4, "place_Å": "1.46 1.46 3.20", "from_the_nearest_atom_with_the_most_spin_Å": 3.81, "neighbours": "3 Sn at 2.06 to 2.07 Å", "spin_on_each_atom": {"HSE06": 0.006, "DD-PBE0": 0.006, "r²SCAN": 0.007, "PBEsol": 0.011, "PBEsol on the mesh": 0.012}, "spin_in_its_sphere_in_HSE06": {"s": 0.001, "p": 0.004}, "isotropic_a_MHz": {"HSE06": -2.42, "DD-PBE0": -2.44, "r²SCAN": -2.99, "PBEsol": -4.88, "PBEsol on the mesh": -5.42}, "core's_part_of_a_in_HSE06_MHz": 0.21, "axial_b_MHz": {"HSE06": -0.28, "DD-PBE0": -0.28, "r²SCAN": -0.29, "PBEsol": -0.35, "PBEsol on the mesh": -0.38}, "principal_values_in_HSE06_MHz": [-2.98, -2.28, -2.0], "axis_of_b_in_HSE06": "0.61 0.61 0.50", "quadrupole_coupling_eQVzz/h_MHz": {"HSE06": 6.63, "DD-PBE0": 6.61, "r²SCAN": 6.37, "PBEsol": 6.53, "PBEsol on the mesh": 6.51}, "η_in_HSE06": 0.1}, {"nucleus": "¹⁷O", "count": 8, "place_Å": "0.92 3.84 -1.60", "from_the_nearest_atom_with_the_most_spin_Å": 4.26, "neighbours": "3 Sn at 2.06 Å", "spin_on_each_atom": {"HSE06": 0.002, "DD-PBE0": 0.002, "r²SCAN": 0.003, "PBEsol": 0.004, "PBEsol on the mesh": 0.005}, "spin_in_its_sphere_in_HSE06": {"p": 0.001}, "isotropic_a_MHz": {"HSE06": -0.8, "DD-PBE0": -0.81, "r²SCAN": -1.06, "PBEsol": -2.46, "PBEsol on the mesh": -3.25}, "core's_part_of_a_in_HSE06_MHz": 0.07, "axial_b_MHz": {"HSE06": -0.2, "DD-PBE0": -0.2, "r²SCAN": -0.21, "PBEsol": -0.2, "PBEsol on the mesh": -0.19}, "principal_values_in_HSE06_MHz": [-1.2, -0.64, -0.57], "axis_of_b_in_HSE06": "0.06 0.95 -0.29", "quadrupole_coupling_eQVzz/h_MHz": {"HSE06": 6.66, "DD-PBE0": 6.64, "r²SCAN": 6.4, "PBEsol": 6.53, "PBEsol on the mesh": 6.49}, "η_in_HSE06": 0.1}], "agreement_between_methods": {"about": "Each is against HSE06. The overlap is 1 − Σ|s − s′|/Σ(|s| + |s′|) over all atoms, and is 1 where their spins are the same. The counts and the mean are over the shells above that have a principal value of 5 MHz or more in HSE06, and the mean is of the changes' sizes, in the principal value whose axis lies nearest to that of HSE06's largest. DD-PBE0 has nearly HSE06's share of exact exchange in this host, so their agreement is little test.", "DD-PBE0": {"overlap_of_the_atoms'_spins": 1.0, "shells_with_the_same_sign_of_a": "5 of 5", "same_strongest_shell": true, "mean_change_in_the_largest_principal_value_percent": 1}, "r²SCAN": {"overlap_of_the_atoms'_spins": 0.98, "shells_with_the_same_sign_of_a": "3 of 5", "same_strongest_shell": true, "mean_change_in_the_largest_principal_value_percent": 46}, "PBEsol": {"overlap_of_the_atoms'_spins": 0.91, "shells_with_the_same_sign_of_a": "4 of 5", "same_strongest_shell": true, "mean_change_in_the_largest_principal_value_percent": 60}}, "host_crystal": {"space_group": "P4_2/mnm", "primitive_cell_Å": ["0.0000 0.0000 3.2007", "4.7596 0.0000 0.0000", "0.0000 4.7596 0.0000"], "supercell_matrix": [[-2, 2, -1], [2, -1, -2], [-2, -2, 1]], "nearest_image_Å": 12.4}, "run_times": ["a rough start in PBEsol or PBEsol+U, an HSE06 relaxation, and the couplings in HSE06 and then in the three other methods, and in PBEsol on a mesh, in VASP (120 atoms): 26,516 s on 16 vCPUs (Intel Xeon)."]}